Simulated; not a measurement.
{"series": "The residual resistivity of Cr3Si (A15) as it loses its order", "what_changes": "the long-range chemical order, and lastly the lattice", "about": "These values are gathered from the members' own records, and the series may have further members that aren't given here. A pair of members is compared in the methods that have both. The methods disagree on it if two put it in opposite orders, each by more than any stated margin, and it's otherwise too close to tell if one is within that margin. Signs are counted likewise. A percentage is null where the mean size is within the margin. Agreement between methods doesn't show that they're right.", "quantities": [{"quantity": "the residual resistivity, in µΩ·cm", "methods_and_checks": [{"for": ["an order of 0.75"], "about": "The Kubo–Greenwood formula on plane-wave DFT in VASP, with our own extrapolation from an added scattering rate η to none, in three random supercells of about 200 sites, with their atoms at rest after relaxations by a learned potential and then PBEsol. The cells' scatter leaves a value unsure by several per cent or more, in all the methods alike, so close members' order is unsure. We didn't calculate whether a crystal would hold so much disorder. We compared about 680 of our results with about 3 defects for each 100 sites, in PBEsol, with the dilute limit by another method and program, which they needn't match exactly. In hosts with ample carriers, about 530 defects with no spin gave a median of 0.99 times that limit, with four fifths between 0.78 and 1.22 times, and all between 0.3 and 2.5. Another 70 weak scatterers, whose limit is under 5 µΩ·cm, gave 0.8 to 2.3 times, and 34 that were run with spin 0.2 to 1.9. In semimetals and other hosts with few carriers, 46 gave 0.1 to 3.3 times. That leaves out the cases that we call unresolved and ten whose guests lay in another place, and no larger amount was compared. The functionals share these errors, so their spread is no bound on them. This method narrowly passed its lab check on crystals. r²SCAN (or PBEsol, for three with moments) was off by a factor of 1.32 on average, where our limit for passing is 1.35, against the measured residual resistivities of 21 crystals with 2 to 26% of vacancies or solutes. It gave 0.6 to 1.3 times the measured value, but 3.5 times for one nitride whose perfect crystal is unstable. It put in the right order all ten pairs that differ only in amount, and whose measured values differ by over 20%. None had interstitials or exchanged atoms, and none was of NiAl, TiN, Ru, Mo, Rh or Ir."}, {"for": ["amorphous"], "about": "The Kubo–Greenwood formula on plane-wave DFT in VASP, with our own extrapolation from an added scattering rate η to none, in three glasses of about 140 atoms that a learned potential quenched, with their atoms at rest after relaxations by a learned potential and then PBEsol. The cells' scatter leaves a value unsure by several per cent or more, in all the methods alike, so close members' order is unsure. We haven't tested the size of the glass's cell, or the speed of its quench. This method missed its lab check on glasses. r²SCAN (or PBEsol, for one with moments) was off by a factor of 1.5 on average, where our limit for passing is 1.35, against the measured resistivities of 14 amorphous alloys of transition metals with Si, Al or N. It was too low for 12 of them, and sevenfold too low for the richest in Si. It also put two of Ti with Si in the wrong order, among three pairs that differ only in composition. All were of two elements, only one had N, and none had Cu, Ru, Rh, Ir, B, C, O or two transition metals."}], "members": [{"member": "an order of 0.75", "note": "Its moments began parallel, and its electrons' spins never flip. Unaligned moments or spin–orbit coupling could raise the value. r²SCAN tends to overestimate metals' moments. ", "PBEsol": 99.8, "r²SCAN": 102.0, "LDA": 99.1}, {"member": "amorphous", "note": "Its moments began parallel, and its electrons' spins never flip. Unaligned moments or spin–orbit coupling could raise the value. r²SCAN tends to overestimate metals' moments. It rests on only 1 of the three cells. ", "PBEsol": 142.0, "r²SCAN": 176.0, "LDA": 140.0}], "agreement": {"margin": 2.0, "all methods": {"on_each_member's_sign": {"agree": 2, "disagree": 0}, "on_each_pair's_order": {"agree": 1, "disagree": 0}}, "r²SCAN against PBEsol": {"on_each_member's_sign": {"agree": 2, "disagree": 0}, "on_each_pair's_order": {"agree": 1, "disagree": 0}, "mean_difference": 18.1, "mean_absolute_difference_as_percent_of_the_mean_size": 15.0, "mean_absolute_difference_in_changes_between_members_as_percent_of_their_mean_size": 75.4}, "LDA against PBEsol": {"on_each_member's_sign": {"agree": 2, "disagree": 0}, "on_each_pair's_order": {"agree": 1, "disagree": 0}, "mean_difference": -1.35, "mean_absolute_difference_as_percent_of_the_mean_size": 1.1, "mean_absolute_difference_in_changes_between_members_as_percent_of_their_mean_size": 3.1}}}]}